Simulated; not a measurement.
{"formula": "GeSe2", "space_group": "Fdd2", "property": "point defect", "of": {"defect": "Se vacancy", "site_is_one_of": [["Se", "16b", 0.0484, 0.0746, 0.2051], ["Se", "16b", 0.0579, 0.1288, 0.6748], ["Se", "16b", 0.0866, 0.2306, 0.0891]]}, "method": {"name": "DD-RSH-CAM supercell at one k-point, with the atoms held where r²SCAN+rVV10 left them after a search in PBEsol, and corrected for its size", "program": "VASP 6.6.1, with our DFT code for the band gap and the permittivities, and pydefect 0.10.1 for the correction", "known_error": "Seven anion vacancies' levels were 0.2 eV from measured ones on average."}, "notes": ["Charges from +2 to −2 were calculated, in a supercell of 54 atoms whose images lie 12.4 Å apart. There, at one mean-value k-point, away from Γ, VASP relaxed 15 defect structures with PBEsol, and then, with r²SCAN+rVV10, the best at each charge that the defect held. A relaxation stops, often at its first step in the second functional, once it is predicted to gain under 4 meV more in the first or 8 meV in the second, and that gain is counted. One that runs out of steps may have up to 50 meV left. The size correction (after Kumagai and Oba) uses a static permittivity of 6.5 to 9.6 by axis.", "Only the nearest neighbours are listed, so longer bonds may be left out.", "The remaining notes are on the crystal's structure and ground state.", "The gap in r²SCAN+rVV10 is typically 20 to 30% too narrow, by our tests."], "caution": "Some of these results are doubtful; see the notes after them.", "structure": {"cell": {"a": 12.382, "b": 23.671, "c": 7.163}, "sites": [["Ge", "8a", 0, 0, 0], ["Ge", "16b", 0.1235, 0.1383, -0.0163], ["Se", "16b", 0.0484, 0.0746, 0.2051], ["Se", "16b", 0.0579, 0.1288, 0.6748], ["Se", "16b", 0.0866, 0.2306, 0.0891]], "relaxed_in": "r²SCAN+rVV10", "starting_structure": "a calculated one from the Materials Project"}, "values": {"host_band_gap_eV": 3.01, "stable_charges": [2, 1, 0, -1, -2], "transition_levels": [{"charges": "+2/+1", "above_valence_band_eV": 0.96, "below_conduction_band_eV": 2.06}, {"charges": "+1/0", "above_valence_band_eV": 0.97, "below_conduction_band_eV": 2.04}, {"charges": "0/-1", "above_valence_band_eV": 2.17, "below_conduction_band_eV": 0.85}, {"charges": "-1/-2", "above_valence_band_eV": 2.33, "below_conduction_band_eV": 0.69}]}, "ground_state": {"method": "r²SCAN+rVV10", "program": "our DFT code", "energy_above_hull_meV_per_atom": 11, "magnetic_order": "none"}, "notes_on_the_results": {"notes": ["From another starting structure this defect rearranged the whole cell, so a lower form exists, its energies are upper limits, and its levels may be wrong.", "VASP then ran DD-RSH-CAM on five of the defect's structures and on the perfect cell, with the atoms held. Those are the states that were stable in r²SCAN or might become so, and the hybrid hasn't tested any other charge. The valence-band top is the perfect cell's highest level, moved by r²SCAN's step from its k-point to the true top, and the gap of 3.0 eV is DD-RSH-CAM's by our DFT code. DD-RSH-CAM's share of exact exchange falls from 100% at short range to 16% at long range, which is the inverse of the crystal's electronic permittivity, and is half way between at 0.4 Å.", "As the Fermi level rises through the gap, the defect's charge goes from +2 to +1, then 0, then −1, then −2. (+2/+1) lies 0.96 eV above the valence-band top and 2.06 eV below the conduction-band bottom. (+1/0) lies 0.97 eV above the valence-band top and 2.04 eV below the conduction-band bottom. (0/−1) lies 2.17 eV above the valence-band top and 0.85 eV below the conduction-band bottom. (−1/−2) lies 2.33 eV above the valence-band top and 0.69 eV below the conduction-band bottom.", "Counting from the valence-band top, the study from r²SCAN+rVV10's energies, in HSE06's gap of 2.5 eV, has (+2/0) at 0.49 eV; (0/−1) at 1.70 eV; (−1/−2) at 1.95 eV. That puts (+2/0) 2.00 eV, (0/−1) 0.78 eV and (−1/−2) 0.54 eV below HSE06's conduction-band bottom.", "At a charge of +2, one Se atom nearby moves 1.0 Å towards the site, and then has 2 Ge at 2.31 to 2.37 Å, while 2 other Se atoms move 0.6 Å. At a charge of +1, with one unpaired electron and 77% of the atoms' spin on one Ge and two Se, its 2 nearest Ge (at first 2.38 Å away) move by up to 0.9 Å outwards and 0.1 Å inwards. At a charge of 0, its 2 nearest Ge (at first 2.38 Å away) move about 0.35 Å inwards. At a charge of −1, with one unpaired electron and 58% of the atoms' spin on two Ge and one Se, its 2 nearest Ge (at first 2.38 Å away) move about 0.35 Å inwards. At a charge of −2, its 2 nearest Ge (at first 2.38 Å away) move about 0.45 Å inwards.", "It didn't settle on every site, so a lower one may have been missed.", "The charges +1 and −1 are stable by 0.08 eV at most, which is within this method's error, so they may not all be stable.", "The remaining notes are on the crystal's structure and ground state.", "The crystal lies 11 meV per atom above another structure of this formula, one from the Materials Project in space group I-42d."]}, "run_times": {"this_property": ["Our DFT code, r²SCAN DFPT permittivity and Born charges with their ground state (18 atoms, 32 k-points, further k-points of its own for the field's response): 3.3 min on 4 vCPUs (AMD EPYC 9R45).", "Our DFT code, RPA@r²SCAN dielectric matrix at one q-point with its ground state (18 atoms, 3 k-points, 2,189 empty bands, 100 eV screening cutoff): 2.7 min on 16 vCPUs (AMD EPYC).", "Our DFT code, DD-RSH-CAM single point (18 atoms, 21 k-points): 2.4 min on 16 vCPUs (AMD EPYC).", "Our DFT code, DD-RSH-CAM's screened stand-in single point with band energies (18 atoms, 21 k-points, bands at 3 k-points): 5.4 min on 16 vCPUs (AMD EPYC).", "Our DFT code, r²SCAN single point, 2 runs (18 atoms): 23 s (21 k-points) and 60 s (81 k-points) on 4 vCPUs (Intel Xeon 6975P-C).", "Our DFT code, r²SCAN single point with band energies, 5 runs (18 atoms): from 23 s (21 k-points, bands at 10 k-points) to 1.7 min (63 k-points, bands at 4 k-points) on 4 vCPUs, summing to 4.9 min.", "Our DFT code, HSE06 single point with band energies (18 atoms, 21 k-points, bands at 3 k-points): 3.7 min on 16 vCPUs (AMD EPYC).", "Our DFT code, r²SCAN DFPT Γ-point phonons, permittivity and Born charges with their ground state (18 atoms, 32 k-points, further k-points of its own for the field's response): 9.2 min on 4 vCPUs (AMD EPYC).", "pydefect, finite-size charge corrections, 20 runs: 2 to 3 s each on 4 vCPUs, summing to 41 s.", "Its runs, timed or not, include those on the perfect crystal, and the semilocal search for the defect's structures."]}}